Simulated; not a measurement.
{"step": "Si• + H₂ → Si–H + H", "site": "a dangling bond on Si, backed by three Si (a centre of the Pb family)", "place": "0.7 Å into the Si from interface 2, Si(110) under SiO₂", "stack": "SiO₂ on Si(110)", "series": ["a molecule that passivates one dangling bond and frees an H atom (at H124, a dangling bond on Si, backed by three Si (a centre of the Pb family)) in a stack of SiO₂ on Si(110), by the molecule", "the step X• + H₂ → X–H + H (X is the site's own atom), at the dangling bonds in a stack of SiO₂ on Si(110)", "X• + H₂ → X–H + H (X is the site's own atom), at the dangling bond that H124 leaves in a stack of SiO₂ on Si(110), and in stacks of the same bonding, by the channel's share of Ge"], "model": "The clean cell has 231 atoms and is 10.9 × 11.5 Å in the plane. It repeats 19 Å of Si and 12 Å of amorphous SiO₂, with no vacuum. In the plane the Si has r²SCAN's lattice constant (a = 5.444 Å). The film is one small, fully bonded network of about 2.3 g/cm³, which stands in for the glass. The channel's atoms with one, two and three bonds to O number 10, 1 and 0 at interface 1, and 10, 0 and 0 at interface 2. The cell is one of 48 networks that were annealed by switching bonds under a model of springs, with six H atoms on chosen sorts of site. The learned potential PET-MAD relaxed the lowest, and r²SCAN chose among eight for a low energy, a clean gap, a small field in the channel and a usual density. The cell was aged until 47 anneals and pushes with PET-MAD proposed nothing that r²SCAN put 0.01 eV lower. r²SCAN then relaxed its atoms and its period. A real interface has many local structures, and this is only one.", "method": "Plane-wave PAW DFT in our DFT code, with waves that fade out about a cutoff of 510 eV and end at 561, the one k-point (¼, ¼, ¼) and 0.01 eV of Gaussian smearing. A model of springs sketched routes for this step, with its possible partners and the sides from which they meet. A learned potential followed those, and proposed 2 routes. The meta-GGA r²SCAN took a single point at each one's top, and relaxed the ends of each, with all atoms free in a fixed lattice. It ran a climbing-image nudged elastic band of five inner images on 2 of them, and the one with about the lowest top is given, with a preference for the named bonds and for low ends. The screened hybrid HSE06 then relaxed that route's ends and band again. The values in the double range-separated hybrid HISS and the long-range corrected hybrid LC-ωPBE are single points on HSE06's structures. The values in r²SCAN+rVV10 and the GGA RPBE are single points on r²SCAN's structures. The periodic images of each stage's fitted dipole are removed by this study's own model of layered dielectrics. Every functional's start, top and end were solved with a search for lower electronic states. This is one step at one site of one model, and another mechanism can be lower. The energies have no vibrations, tunnelling or temperature.", "known_errors": "Against 10 measured activation energies of H₂'s reaction with dangling bonds and of the H's loss, with zero-point terms, HSE06 was 0.35 eV off on average (16% of their size). That missed our marks, but beat predicting no change between like cases. The others' mean misses were: HISS 0.36 eV (17%), r²SCAN 0.39 eV (18%). At the Si and Ge of a channel, its barriers counted from H₂ in the gas were on average 0.33 eV too low (21%), and its energies to free an H atom 0.48 eV too high (18%). Some of the measured barriers count from H₂ dissolved in the oxide, which could move that first error by 0.1 eV (6%) either way. Those are all in Si, SiGe, SiC or SiO₂, and no other material's, passivant's or step's energy was checked. In 162 cases drawn at random, a wider search from another seed found a top over 0.1 eV lower in r²SCAN for 11, by up to 1.05 eV (65% of its barrier). In 124 cases, VASP's r²SCAN barrier on the same structures differed by 0.01 eV on average (0.9%). A site alone was relaxed once from the clean stack's structure, with no search for lower forms. ", "notes": ["In HSE06 the step between the relaxed ends differs from its name, as Si8–Si19 also breaks.", "In HSE06 the H that is given off ends bonded to Si8, and not as a free atom.", "In r²SCAN the H that is given off ends bonded to Si8 and Si19, and not as a free atom.", "The two paths differ in whether Si19–H233 changes, so some of the functionals' spread may come from that."], "conventions": "The reaction energy is the end's less the start's. Each is this route's own local minimum, with the reactants or the products side by side, and their lowest form can lie well under it. Atoms keep their numbers in the clean stack, but for added ones and the site's own H, which follow those, and z runs across the layers. Each near atom is given in one periodic image, so a bond may cross the cell's edge. An IAO charge is an atom's charge in our DFT code's intrinsic atomic orbitals.", "bonds_in_HSE06": {"broken": ["Si8–Si19", "H232–H233"], "formed": ["Si8–H232", "Si8–H233"]}, "barrier_eV": {"HSE06": 0.96, "HISS": 1.07, "LC-ωPBE": 1.06, "r²SCAN": 1.0, "r²SCAN+rVV10": 1.0, "RPBE": 0.9}, "reverse_barrier_eV": {"HSE06": 0.61, "HISS": 0.64, "LC-ωPBE": 0.53, "r²SCAN": 0.65, "r²SCAN+rVV10": 0.65, "RPBE": 0.69}, "reaction_energy_eV": {"HSE06": 0.35, "HISS": 0.44, "LC-ωPBE": 0.53, "r²SCAN": 0.34, "r²SCAN+rVV10": 0.35, "RPBE": 0.2}, "eV over the neutral dangling bond alone and H₂ in the gas": {"start": {"HSE06": 0.52, "HISS": 0.46, "LC-ωPBE": 0.51, "r²SCAN": 0.48, "r²SCAN+rVV10": 0.38, "RPBE": 0.87}, "top": {"HSE06": 1.49, "HISS": 1.54, "LC-ωPBE": 1.57, "r²SCAN": 1.47, "r²SCAN+rVV10": 1.38, "RPBE": 1.76}, "end": {"HSE06": 0.88, "HISS": 0.9, "LC-ωPBE": 1.04, "r²SCAN": 0.82, "r²SCAN+rVV10": 0.74, "RPBE": 1.07}}, "eV over the neutral passivated site alone and a free H atom": {"start": {"HSE06": -0.65, "HISS": -0.63, "LC-ωPBE": -0.53, "r²SCAN": -0.82, "r²SCAN+rVV10": -0.88, "RPBE": -0.56}, "top": {"HSE06": 0.32, "HISS": 0.44, "LC-ωPBE": 0.54, "r²SCAN": 0.18, "r²SCAN+rVV10": 0.12, "RPBE": 0.34}, "end": {"HSE06": -0.29, "HISS": -0.2, "LC-ωPBE": 0.0, "r²SCAN": -0.47, "r²SCAN+rVV10": -0.53, "RPBE": -0.35}}, "reaction_energy_between_the_separated_parts_eV": {"HSE06": 1.17, "HISS": 1.1, "LC-ωPBE": 1.04, "r²SCAN": 1.29, "r²SCAN+rVV10": 1.26, "RPBE": 1.42}, "agreement_of_the_functionals": {"spread_of_the_barrier": "0.17 eV, or 18% of HSE06's barrier", "all_give_the_reaction_energy_one_sign": true}, "paths": {"HSE06": {"distance_along_it_angstrom": [0.0, 1.03, 2.16, 3.14, 4.22, 5.25, 6.55], "uncorrected_energy_eV": [0.0, 0.13, 0.44, 0.96, 0.49, 0.51, 0.36], "lengths_angstrom": {"Si8–Si19": [2.31, 2.3, 2.31, 2.34, 2.41, 3.15, 3.37], "Si8–H232": [2.74, 2.36, 2.05, 1.55, 1.49, 1.47, 1.47], "Si8–H233": [2.77, 2.69, 2.7, 2.22, 1.86, 1.49, 1.54], "H232–H233": [0.74, 0.75, 0.76, 1.21, 2.05, 2.29, 2.38]}}, "r²SCAN": {"distance_along_it_angstrom": [0.0, 0.83, 2.13, 3.3, 4.33, 5.27, 6.64], "uncorrected_energy_eV": [0.0, 0.05, 0.37, 1.0, 0.49, 0.51, 0.35], "lengths_angstrom": {"Si8–Si19": [2.32, 2.31, 2.32, 2.36, 2.42, 3.1, 3.34], "Si8–H232": [2.75, 2.24, 2.04, 1.56, 1.49, 1.47, 1.47], "Si8–H233": [2.81, 2.91, 2.71, 2.16, 1.81, 1.49, 1.55], "Si19–H233": [4.16, 4.14, 3.31, 2.28, 1.68, 2.06, 1.79], "H232–H233": [0.74, 0.75, 0.76, 1.18, 2.03, 2.27, 2.39]}}}, "hydrogen's_vibrations_in_r²SCAN": {"moving_atoms_with_all_others_held": ["H232", "H233"], "harmonic_modes_per_cm": {"start": [183, 306, 357, 431, 647, 4459], "top": ["1161i", 426, 498, 540, 739, 1841], "end": [363, 581, 664, 788, 1703, 2256], "H₂ in the gas": [4437]}, "zero_point_energy_to_add_eV": {"barrier": {"H": -0.145, "D": -0.103}, "top_over_H₂_in_the_gas": {"H": -0.02, "D": -0.02}, "reverse_barrier": {"H": -0.143, "D": -0.101}, "reaction_energy": {"H": -0.002, "D": -0.001}}}, "rates": {"about": "Estimates as (kT/h) exp(−barrier/kT), with any zero-point term above, and with no entropy or tunnelling. They are for atoms that already lie as at that end, so the supply of a reactant isn't in them. A barrier under 0.15 eV has none, nor has a path with no top between its ends, or an end that is held or that lies over a dip. The isotope ratio is from the harmonic partition functions of the modes above. An error of 0.1 eV is a factor of 18 at 125 °C, and of 6 at 400 °C.", "forward at 125 °C": {"log10_per_second": {"HSE06": 2.6, "HISS": 1.2, "LC-ωPBE": 1.3, "r²SCAN": 2.1, "r²SCAN+rVV10": 2.1, "RPBE": 3.4}, "spread_in_decades": 2.2, "rate_over_that_with_D_for_every_moving_H": 5.1}, "forward at 400 °C": {"log10_per_second": {"HSE06": 7.0, "HISS": 6.2, "LC-ωPBE": 6.3, "r²SCAN": 6.7, "r²SCAN+rVV10": 6.7, "RPBE": 7.5}, "spread_in_decades": 1.3, "rate_over_that_with_D_for_every_moving_H": 3.0}, "reverse at 125 °C": {"log10_per_second": {"HSE06": 7.0, "HISS": 6.6, "LC-ωPBE": 8.0, "r²SCAN": 6.5, "r²SCAN+rVV10": 6.5, "RPBE": 6.0}, "spread_in_decades": 2.0, "rate_over_that_with_D_for_every_moving_H": 3.3}, "reverse at 400 °C": {"log10_per_second": {"HSE06": 9.7, "HISS": 9.4, "LC-ωPBE": 10.2, "r²SCAN": 9.4, "r²SCAN+rVV10": 9.4, "RPBE": 9.1}, "spread_in_decades": 1.1, "rate_over_that_with_D_for_every_moving_H": 2.1}}, "electrons_in_HSE06": {"gap of Si, eV": 1.13, "start": {"iao_charges": {"H232": -0.01, "H233": 0.02, "Si8": -0.11}, "hirshfeld_spins": {"Si8": 0.52}, "localised orbitals over the valence edge of Si": [{"eV": 0.2, "spin": "up", "filling": 1.0, "largest_shares": {"Si8": 0.37}}]}, "top": {"iao_charges": {"H232": -0.01, "H233": -0.02, "Si8": 0.01}, "hirshfeld_spins": {"H233": 0.32, "Si8": 0.15, "H232": 0.06}, "localised orbitals over the valence edge of Si": [{"eV": -0.07, "spin": "up", "filling": 1.0, "largest_shares": {"H233": 0.28, "Si8": 0.1, "H232": 0.1}}]}, "end": {"iao_charges": {"H232": -0.04, "H233": -0.13, "Si8": 0.16}, "hirshfeld_spins": {"Si19": 0.3, "Si8": 0.09}, "localised orbitals over the valence edge of Si": [{"eV": 0.96, "spin": "up", "filling": 1.0, "largest_shares": {"Si19": 0.26, "H233": 0.08, "Si8": 0.06}}]}}, "ends_in_HSE06": {"start": [{"atom": "H232", "bonds_angstrom": {"H233": 0.74}}, {"atom": "H233", "bonds_angstrom": {"H232": 0.74}}, {"atom": "Si8", "bonds_angstrom": {"Si19": 2.313, "Si4": 2.321, "Si9": 2.33}, "bond_angles_degrees": [110.3, 112.6, 118.6]}], "end": [{"atom": "H232", "bonds_angstrom": {"Si8": 1.472}}, {"atom": "H233", "bonds_angstrom": {"Si8": 1.536}}, {"atom": "Si8", "bonds_angstrom": {"H232": 1.472, "H233": 1.536, "Si4": 2.327, "Si9": 2.33}, "bond_angles_degrees": [99.2, 101.2, 104.7, 111.9, 115.4, 120.8]}]}, "near_atoms_in_HSE06_angstrom": {"start": {"H233": [-0.6, 0.11, -2.01], "H232": [-1.27, 0.14, -2.33], "Si8": [-2.26, -0.09, 0.21], "O219": [0.73, 1.75, -1.15], "Si19": [-0.91, -0.05, 2.09], "O200": [0.67, -1.83, -1.1], "Si15": [0.43, 1.87, 2.13], "Si20": [0.46, -1.95, 2.11], "Si144": [-0.05, -2.89, -2.09], "Si135": [0.03, 2.93, -2.01], "O169": [-0.99, -2.11, -3.15], "Si4": [-3.39, 1.93, -0.01], "O196": [-0.97, 2.4, -3.15], "Si9": [-3.47, -2.07, 0.01], "O192": [-3.64, -0.15, -2.81], "Si35": [-2.28, -0.04, 3.96], "O208": [0.56, -0.63, -4.59], "O216": [-4.05, 2.1, -1.51], "Si147": [-0.7, -1.6, -4.66], "O184": [-4.26, -2.26, -1.43], "Si152": [-4.2, 1.36, -2.95], "Si151": [-2.12, 3.12, -4.02], "Si146": [-4.41, -1.57, -2.88], "O211": [-3.37, 2.1, -4.11], "O215": [-1.85, -0.77, -5.45]}, "top, those over 0.1 Å from the start": {"H233": [0.0, 0.0, 0.0], "H232": [-0.95, -0.06, -0.75], "O219": [0.8, 1.76, -1.24], "O200": [0.76, -1.88, -1.13], "O169": [-0.93, -1.93, -3.12], "O196": [-1.02, 2.31, -3.13], "O208": [0.54, -0.53, -4.73]}, "end, those over 0.1 Å from the start": {"H233": [-1.61, -0.13, 1.05], "H232": [-1.34, -0.08, -1.31], "Si8": [-2.38, -0.09, -0.27], "O219": [0.68, 1.66, -1.13], "Si19": [-0.55, -0.04, 2.56], "Si15": [0.51, 1.94, 2.14], "Si20": [0.55, -2.01, 2.15], "Si144": [-0.05, -2.78, -2.1], "Si135": [0.0, 2.83, -2.02], "O169": [-0.94, -1.88, -3.11], "Si4": [-3.47, 1.96, -0.11], "O196": [-1.06, 2.26, -3.1], "Si9": [-3.56, -2.09, -0.08], "O192": [-3.78, -0.16, -2.73], "O208": [0.49, -0.5, -4.79], "O216": [-4.2, 2.17, -1.58], "O184": [-4.42, -2.36, -1.47], "Si152": [-4.3, 1.36, -2.98], "Si146": [-4.52, -1.61, -2.89], "O215": [-1.95, -0.77, -5.45]}}, "other_routes_in_r²SCAN": ["Its top lies 0.00 eV over the given one's."], "run_times": ["r²SCAN relaxation in our DFT code (231 atoms): 48 s on 16 vCPUs (AMD EPYC).", "r²SCAN single point with a search for lower states in our DFT code, 5 runs (230 to 232 atoms): 91 to 198 s each on 16 vCPUs (AMD EPYC, Intel Xeon).", "sketches of the reaction's routes from a model of springs: 6 s on 2 vCPUs (AMD EPYC).", "searches for saddles and their ends with a learned potential, and not DFT (232 atoms): 18 s on one shared H100.", "r²SCAN single point in our DFT code, 2 runs (232 atoms): 73 to 131 s each on 16 vCPUs (AMD EPYC, Intel Xeon).", "r²SCAN relaxation of a reaction's end in our DFT code, 6 runs (230 to 232 atoms): 94 to 424 s each on 16 vCPUs (AMD EPYC, Intel Xeon).", "r²SCAN elastic band in our DFT code, 2 runs (232 atoms): 2,097 to 3,785 s each on 16 vCPUs (Intel Xeon).", "HSE06 relaxation in our DFT code (231 atoms): 241 s on 16 vCPUs (AMD EPYC).", "HSE06 single point with a search for lower states in our DFT code (231 atoms): 36 s on one H100.", "HSE06 relaxation of a reaction's end in our DFT code, 3 runs (230 to 232 atoms): 16 to 17 s each on one H200.", "HSE06 elastic band in our DFT code (232 atoms): 175 s on one H200.", "HSE06 single point with a search for lower states in our DFT code, 4 runs (230 to 232 atoms): 26 to 37 s each on one H200.", "HISS single point with a search for lower states in our DFT code, 4 runs (230 to 232 atoms): 41 to 61 s each on one H200.", "HISS single point with a search for lower states in our DFT code (231 atoms): 59 s on one H100.", "RPBE single point with a search for lower states in our DFT code, 5 runs (230 to 232 atoms): 56 to 103 s each on 16 vCPUs (AMD EPYC).", "r²SCAN+rVV10 single point with a search for lower states in our DFT code, 5 runs (230 to 232 atoms): 77 to 236 s each on 16 vCPUs (AMD EPYC, Intel Xeon).", "LC-ωPBE single point with a search for lower states in our DFT code, 4 runs (230 to 232 atoms): 63 to 96 s each on one H200.", "LC-ωPBE single point with a search for lower states in our DFT code (231 atoms): 69 s on one H100.", "r²SCAN displacements of hydrogen in our DFT code, 3 runs (232 atoms): 444 to 898 s each on 16 vCPUs (AMD EPYC, Intel Xeon)."]}